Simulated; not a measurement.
{"material": "amorphous SiO₂/largely crystalline HfO₂ with an oxide layer of 50% Ba and 50% Ca", "family": "dipole layers between amorphous silica and largely crystalline hafnia", "design": {"dopant": "Ca", "codopant": "Ba", "share": 50}, "added_cations_1e14_per_cm2": {"Ba": 3.63, "Ca": 3.63}, "method": "Learned potentials made this structure. NEP89 quenched the two films, and PET-MAD relaxed them, and then, with every mass set to 25 u, melted the middle of the stack at 5000 K, held it at 3200 K for 4.5 ps, cooled it to 1400 K in 9 ps and then to 100 K, and relaxed it. r²SCAN at 500 eV (PAW, Γ point, dipole correction) then relaxed it for up to 12 steps, towards 0.12 eV/Å. Atoms tagged 0 stayed where the potentials put them, and those tagged 2 moved as one body. The undoped stacks' and crystalline oxides' values were calculated beforehand in the DFT code, with the same PAW files. A threshold shift is the vacuum step of a blank, which is the same stack with a layer of HfO₂, less this stack's.", "check_against_measurements": "This method missed its check: for six elements, differences between mean shifts were 0.32 V off, where 0.25 was allowed and predicting no change gives 0.44. That supports a large change's direction, and not its size. The other quantities are unchecked. No measured shift was compared for Ba. No measured shift was compared for Ca.", "limits": "There is no silicon channel, gate metal or fixed charge, and the layer was put at the interface by hand. The potentials have no explicit long-range electrostatics. PET-MAD's energies favour large dipoles more than r²SCAN's do, so it probably exaggerates differences between layers. The slab's free faces can set its gap. The melt's height is fixed by an assumed volume for each oxide, which the added thickness mostly repeats.", "note": "This is one small glass. Its step scatters from glass to glass by 0.6 to 1.2 V, depending on the layer, so only the mean of many is a prediction. A state's shares are as the DFT code divides it among the atoms, and another division would give other shares.", "zero_of_the_shifts": "The blank only adds HfO₂ to HfO₂, which should shift nothing, yet its vacuum step lies 0.26 ± 0.05 V from that of the stack with no layer, for an unknown cause. So the zero of these shifts is unsure by about that much, and those from the blank were mostly more negative than the measured ones.", "threshold_shift_of_all_cells_V": {"mean": -1.093, "standard_error": 0.077, "cells": 128, "mean_from_the_stack_with_no_layer": -0.828}, "r2SCAN": {"vacuum_step_hafnia_less_silica_eV": 0.056, "slab_gap_eV": 3.892, "highest_filled_state_shares": {"Si": 0.0, "O": 0.95, "Hf": 0.05, "Ba": 0.0, "Ca": 0.0}, "lowest_empty_state_shares": {"Si": 0.09, "O": 0.59, "Hf": 0.15, "Ba": 0.06, "Ca": 0.12}, "threshold_shift_V": -1.661, "largest_force_left_eV_per_angstrom": 0.098, "dopants": {"Ba": {"effective_coordination_number": 6.32, "oxygen_bond_angstrom": 2.731, "share_of_its_oxygens_on_Si": 0.56, "share_of_its_oxygens_on_Hf": 0.63}, "Ca": {"effective_coordination_number": 4.92, "oxygen_bond_angstrom": 2.351, "share_of_its_oxygens_on_Si": 0.33, "share_of_its_oxygens_on_Hf": 0.72}}, "Si_O_Si_bridges": 43, "oxygens_on_one_Si": 10, "O_O_bonds": 0}, "structure_from_the_learned_potentials": {"cell_angstrom": [10.5, 10.5, 29.0], "elements": "Si Si O O Si O O Si O Si Si Si O O O O Si Si O O O O Si O O O O O Si O Si O O O O O Si O Si O Si O O O O O O O O O Si O Si Si Si Si O Si O O O O O Si Si O O O O O O Si O Hf O Hf O O O O O O O O O Hf O Hf Hf O O O O O O Hf Hf O Hf Hf O O O O O O Hf Hf O Hf Hf Hf O O Hf O Hf O O Hf O Hf O O Hf Hf O Hf O O O O O O Hf O O O O Hf O Hf O O Ba Ca Ca O Ba Ca Ba O O O O O Ca O O Ba", "tags": "0110000100011010001011010101101001010110101110000001011100011110110101012221211111212112122112121111211222211121222122222222121122211122112211111111111111111111", "positions_angstrom": [[4.136, 7.156, 6.284], [7.476, 10.1, 12.135], [7.62, 2.94, 11.217], [8.192, 3.64, 8.603], [0.783, 10.255, 5.936], [3.46, 0.611, 8.968], [5.888, 6.121, 8.503], [2.75, 6.539, 10.749], [10.328, 5.417, 7.881], [1.398, 2.364, 6.43], [1.23, 7.497, 5.855], [6.649, 7.156, 12.426], [8.294, 9.522, 10.834], [1.045, 3.868, 6.006], [2.628, 2.673, 10.125], [9.166, 0.664, 8.801], [3.33, 0.616, 7.361], [4.938, 7.411, 8.9], [5.277, 6.604, 12.996], [4.761, 0.127, 6.822], [0.208, 0.123, 14.65], [0.485, 2.009, 17.059], [5.347, 4.935, 7.481], [3.047, 0.392, 11.664], [4.253, 4.158, 8.39], [6.714, 8.792, 12.814], [7.31, 9.97, 7.037], [1.405, 6.546, 9.801], [8.633, 7.958, 10.555], [4.71, 5.647, 6.165], [8.64, 3.614, 10.165], [0.608, 2.029, 7.811], [0.932, 1.259, 5.301], [1.019, 0.671, 10.079], [3.703, 7.352, 7.843], [3.391, 4.995, 10.786], [5.804, 9.42, 7.106], [5.144, 2.955, 10.646], [10.496, 5.438, 14.868], [8.168, 1.87, 6.656], [10.472, 1.513, 9.194], [9.794, 10.191, 6.533], [8.582, 0.22, 13.132], [6.369, 0.742, 11.78], [2.461, 6.892, 12.268], [0.265, 6.257, 5.412], [1.03, 7.616, 7.485], [5.348, 8.243, 6.038], [2.071, 10.156, 6.955], [5.714, 8.797, 8.609], [7.937, 3.423, 7.029], [10.015, 2.725, 10.198], [8.584, 0.428, 7.28], [2.628, 1.016, 10.289], [3.883, 3.688, 9.927], [9.224, 5.904, 12.245], [6.418, 3.913, 6.852], [10.377, 4.962, 6.319], [2.784, 7.264, 5.428], [4.087, 7.423, 10.288], [9.625, 7.395, 11.736], [9.055, 5.015, 10.879], [8.319, 10.294, 15.802], [0.256, 6.779, 8.65], [6.181, 2.394, 11.78], [7.168, 7.206, 10.835], [2.973, 2.084, 6.731], [9.422, 7.585, 9.184], [0.846, 8.879, 5.085], [10.303, 5.182, 13.201], [8.918, 4.305, 6.074], [9.096, 0.565, 14.655], [3.63, 0.371, 23.851], [10.25, 7.368, 22.387], [6.116, 2.119, 22.087], [9.839, 5.75, 19.267], [6.113, 5.618, 22.094], [5.077, 7.44, 20.219], [2.891, 0.08, 18.634], [10.463, 4.299, 17.83], [4.99, 0.502, 15.149], [9.067, 5.053, 15.533], [0.864, 9.117, 22.095], [2.728, 9.392, 16.078], [0.862, 5.619, 22.1], [2.069, 3.61, 16.915], [8.824, 1.986, 18.383], [2.337, 2.119, 23.479], [4.205, 0.068, 16.938], [8.878, 3.867, 23.856], [8.839, 2.124, 21.892], [7.08, 7.44, 16.611], [10.427, 0.373, 20.128], [3.592, 2.126, 21.895], [8.009, 9.086, 18.79], [10.249, 3.868, 22.384], [3.836, 1.94, 19.612], [2.84, 1.662, 16.172], [9.176, 3.236, 16.549], [0.096, 2.219, 19.241], [6.114, 9.118, 22.092], [9.169, 2.178, 14.773], [7.93, 6.015, 19.108], [3.59, 9.116, 21.898], [3.628, 3.868, 23.854], [8.836, 5.618, 21.899], [2.336, 5.617, 23.484], [3.844, 9.092, 19.75], [2.612, 5.242, 17.929], [9.88, 9.035, 19.332], [2.335, 9.117, 23.482], [1.224, 0.245, 16.366], [8.878, 0.371, 23.846], [8.877, 7.368, 23.857], [7.585, 9.117, 23.48], [10.357, 7.382, 20.352], [10.253, 0.369, 22.379], [6.437, 3.867, 23.905], [3.587, 5.618, 21.897], [7.586, 2.119, 23.476], [3.627, 7.368, 23.852], [5.002, 0.369, 22.381], [6.439, 0.37, 23.905], [1.187, 3.867, 23.911], [3.841, 5.787, 19.457], [7.584, 5.617, 23.482], [7.292, 3.358, 16.867], [4.249, 2.36, 14.623], [1.19, 0.369, 23.905], [1.187, 7.37, 23.915], [6.436, 7.369, 23.908], [2.688, 7.551, 19.223], [4.833, 0.343, 20.355], [5.172, 9.151, 18.073], [4.999, 3.868, 22.38], [8.839, 9.114, 21.897], [4.562, 3.838, 20.119], [0.212, 9.599, 17.563], [0.865, 2.12, 22.092], [4.999, 7.366, 22.381], [5.064, 1.634, 18.038], [6.606, 7.473, 18.461], [10.165, 7.2, 17.94], [2.118, 2.71, 18.904], [3.767, 9.077, 13.193], [7.288, 0.509, 17.673], [3.447, 5.1, 13.267], [5.763, 2.904, 13.256], [0.633, 2.328, 12.779], [1.76, 7.378, 17.125], [6.352, 5.282, 15.584], [2.949, 2.836, 13.308], [3.885, 4.04, 15.618], [5.316, 5.885, 18.179], [10.104, 3.866, 20.272], [7.833, 6.184, 13.09], [9.134, 8.103, 16.149], [1.065, 4.252, 15.243], [0.483, 6.913, 15.205], [7.089, 3.611, 19.512]]}, "structure_after_r2SCAN": {"cell_angstrom": [10.5, 10.5, 29.0], "elements": "Si Si O O Si O O Si O Si Si Si O O O O Si Si O O O O Si O O O O O Si O Si O O O O O Si O Si O Si O O O O O O O O O Si O Si Si Si Si O Si O O O O O Si Si O O O O O O Si O Hf O Hf O O O O O O O O O Hf O Hf Hf O O O O O O Hf Hf O Hf Hf O O O O O O Hf Hf O Hf Hf Hf O O Hf O Hf O O Hf O Hf O O Hf Hf O Hf O O O O O O Hf O O O O Hf O Hf O O Ba Ca Ca O Ba Ca Ba O O O O O Ca O O Ba", "tags": "0110000100011010001011010101101001010110101110000001011100011110110101012221211111212112122112121111211222211121222122222222121122211122112211111111111111111111", "positions_angstrom": [[4.136, 7.156, 6.284], [7.532, 10.137, 12.047], [7.723, 2.977, 11.15], [8.192, 3.64, 8.603], [0.783, 10.255, 5.936], [3.46, 0.611, 8.968], [5.888, 6.121, 8.503], [2.754, 6.545, 10.742], [10.328, 5.417, 7.881], [1.398, 2.364, 6.43], [1.23, 7.497, 5.855], [6.737, 7.182, 12.356], [8.3, 9.567, 10.717], [1.045, 3.868, 6.006], [2.652, 2.684, 10.103], [9.166, 0.664, 8.801], [3.33, 0.616, 7.361], [4.938, 7.411, 8.9], [5.374, 6.626, 12.932], [4.761, 0.127, 6.822], [0.392, 0.139, 14.415], [0.821, 2.045, 16.77], [5.347, 4.935, 7.481], [3.032, 0.466, 11.68], [4.253, 4.158, 8.39], [6.809, 8.817, 12.733], [7.31, 9.97, 7.037], [1.4, 6.551, 9.796], [8.643, 8.009, 10.463], [4.71, 5.647, 6.165], [8.728, 3.661, 10.12], [0.608, 2.029, 7.811], [0.932, 1.259, 5.301], [1.034, 0.662, 10.053], [3.703, 7.352, 7.843], [3.399, 5.014, 10.757], [5.804, 9.42, 7.106], [5.206, 2.987, 10.606], [10.814, 5.516, 14.624], [8.168, 1.87, 6.656], [10.48, 1.505, 9.189], [9.794, 10.191, 6.533], [8.668, 0.254, 13.004], [6.431, 0.776, 11.664], [2.482, 6.921, 12.247], [0.265, 6.257, 5.412], [1.03, 7.616, 7.485], [5.348, 8.243, 6.038], [2.071, 10.156, 6.955], [5.714, 8.797, 8.609], [7.937, 3.423, 7.029], [10.09, 2.762, 10.15], [8.584, 0.428, 7.28], [2.636, 1.032, 10.278], [3.911, 3.701, 9.938], [9.342, 5.974, 12.113], [6.418, 3.913, 6.852], [10.377, 4.962, 6.319], [2.784, 7.264, 5.428], [4.085, 7.443, 10.276], [9.676, 7.485, 11.622], [9.134, 5.095, 10.746], [8.566, 10.399, 15.684], [0.256, 6.779, 8.65], [6.298, 2.428, 11.69], [7.198, 7.235, 10.75], [2.973, 2.084, 6.731], [9.418, 7.617, 9.092], [0.846, 8.879, 5.085], [10.495, 5.271, 12.977], [8.918, 4.305, 6.074], [9.289, 0.62, 14.475], [4.224, 0.405, 23.483], [10.844, 7.403, 22.019], [6.71, 2.153, 21.719], [10.302, 5.788, 18.954], [6.708, 5.652, 21.726], [5.616, 7.477, 19.862], [3.36, 0.093, 18.356], [10.91, 4.367, 17.472], [5.198, 0.48, 14.744], [9.423, 5.067, 15.31], [1.458, 9.151, 21.727], [3.028, 9.405, 15.772], [1.456, 5.654, 21.732], [2.398, 3.683, 16.672], [9.24, 2.026, 18.171], [2.931, 2.154, 23.111], [4.566, 0.066, 16.59], [9.472, 3.902, 23.488], [9.433, 2.158, 21.524], [7.508, 7.436, 16.277], [10.931, 0.377, 19.82], [4.186, 2.16, 21.527], [8.417, 9.076, 18.545], [10.843, 3.903, 22.016], [4.327, 1.974, 19.25], [3.126, 1.665, 15.889], [9.503, 3.266, 16.332], [0.547, 2.209, 18.963], [6.708, 9.152, 21.724], [9.41, 2.234, 14.552], [8.388, 6.049, 18.81], [4.184, 9.151, 21.53], [4.222, 3.902, 23.486], [9.43, 5.652, 21.531], [2.93, 5.652, 23.116], [4.382, 9.138, 19.413], [2.975, 5.29, 17.705], [10.285, 9.05, 19.085], [2.93, 9.151, 23.114], [1.528, 0.279, 16.058], [9.472, 0.405, 23.478], [9.471, 7.403, 23.489], [8.179, 9.151, 23.112], [10.926, 7.397, 19.998], [10.847, 0.403, 22.011], [7.031, 3.902, 23.537], [4.181, 5.652, 21.529], [8.181, 2.154, 23.108], [4.221, 7.402, 23.484], [5.596, 0.403, 22.013], [7.033, 0.405, 23.537], [1.781, 3.901, 23.543], [4.308, 5.824, 19.136], [8.179, 5.651, 23.114], [7.659, 3.437, 16.743], [4.474, 2.383, 14.398], [1.784, 0.404, 23.537], [1.781, 7.405, 23.547], [7.031, 7.403, 23.54], [3.215, 7.614, 18.903], [5.437, 0.405, 19.956], [5.642, 9.199, 17.687], [5.593, 3.902, 22.012], [9.433, 9.149, 21.529], [5.07, 3.862, 19.74], [0.59, 9.661, 17.311], [1.459, 2.155, 21.724], [5.594, 7.401, 22.013], [5.432, 1.665, 17.598], [7.058, 7.477, 18.126], [10.544, 7.268, 17.639], [2.561, 2.701, 18.581], [3.873, 9.071, 13.086], [7.593, 0.53, 17.626], [3.453, 5.179, 13.341], [6.026, 2.972, 13.171], [0.874, 2.421, 12.666], [2.131, 7.458, 16.892], [6.656, 5.25, 15.352], [3.213, 2.93, 13.084], [4.151, 4.068, 15.432], [5.726, 5.929, 17.815], [10.65, 3.917, 19.921], [7.953, 6.213, 12.969], [9.508, 8.216, 15.892], [1.477, 4.389, 14.88], [0.814, 6.991, 14.947], [7.626, 3.681, 19.336]]}, "run_times": ["melt and quench of 2 cells with the learned potential PET-MAD, 64 runs (160 atoms): 1,966 to 6,242 s each on 4 vCPUs (AMD EPYC, Intel Xeon).", "r²SCAN relaxation, 128 runs (160 atoms): 118 to 1,112 s each on 16 vCPUs (AMD EPYC, Intel Xeon).", "HSE06 single point, 4 runs (160 atoms): 519 to 1,405 s each on 16 vCPUs (AMD EPYC, Intel Xeon)."]}